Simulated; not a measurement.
{"reaction": "Ca(guan)2 → Ca(guan) + guan", "what": "Loss of guan from bis(N,N'-diisopropyl-2-dimethylamidoguanidinato)calcium as a radical, in the gas", "ligands": {"guan": "N,N'-diisopropyl-2-dimethylamidoguanidinato"}, "about": "Each species is calculated as one uncharged molecule in vacuum, in its lowest form found, whatever its form in a real solid, liquid or vapour. Molecules are chosen to fill series, and some have never been made.", "series": ["Loss of guan from M(guan)2 as a radical, in the gas", "Loss of X from CaX2 as a radical, in the gas"], "method": {"program": "The DFT code, in Gaussian basis sets, with all electrons and scalar relativity (X2C).", "structures": "Shapes, conformers and spins were searched with the learned potential OrbMol-v2. The lowest few of each spin were then relaxed in PBE0-D3(BJ), which also gave the harmonic vibrations. That used x2c-TZVPPall on C and H, and the energies' basis on other atoms.", "energies": "Single points on those structures, each with a search for lower electronic states, in x2c-TZVPPall (quadruple zeta from K on) with added diffuse functions, and with no counterpoise correction. Open shells are unrestricted, and so is a singlet where that lowers it. Each species has the spin that is lowest in ωB97M-V, which is the main method. ωB97M(2) is a double hybrid.", "thermal_terms": "An ideal gas at 1 bar, of rigid rotors with PBE0-D3(BJ)'s unscaled harmonic vibrations. The entropy of modes under about 100 cm⁻¹ is damped by Grimme's formula. Only one conformer counts, so entropies and free energies of floppy molecules are rough. All the methods share these terms, and the spin–orbit shift.", "charges_and_bond_orders": "Intrinsic charges and spin populations come from the DFT code's own form of intrinsic atomic orbitals, and bond orders are Wiberg–Mayer indices in similar orbitals.", "spin_orbit_coupling": "Only degenerate radicals' first-order lowering is counted, from their PBE0 orbitals, or for a free atom from the DFT code's built-in PBE atom."}, "check_against_measurements": "This reaction counts as unchecked, as the check had too few cases like it. On 36 measured main-group bond enthalpies (nearly all to H, halogens or alkyls, and none of them to Ga or In), ωB97M-V is off by a mean of 10 kJ/mol (3.1%), and passes the marks that were set beforehand.", "check_of_the_search": "Of 139 random reactions that were searched again, with 2.5 times the effort and other random starts, 0 of 263 species and 2 of 32 saddles came out over 4 kJ/mol lower. The largest fall in a barrier was 41 kJ/mol (13%). The reaction enthalpies moved by a mean of 0.1 kJ/mol (0.04%). That leaves out 1 whose repeat hadn't ended.", "products_less_reactants": {"enthalpy_at_298_K_kJ_per_mol": {"ωB97M-V": 431.4, "PBE0-D3(BJ)": 405.7, "r²SCAN-D4": 397.4, "ωB97M(2)": 416.2}, "agreement": "The 4 values agree on its sign. They span 34 kJ/mol, or 8% of ωB97M-V's.", "its_parts_kJ_per_mol": {"ωB97M-V electronic energy": 438.3, "spin–orbit shift": 0.0, "PBE0-D3(BJ) zero-point energy": -5.9, "heating to 298 K": -1.1}, "PBE0-D3(BJ)_entropy_at_298_K_J_per_mol_K": 219, "ωB97M-V_Gibbs_energy_at_1_bar_kJ_per_mol": {"298 K": 366, "500 K": 319, "700 K": 272}, "D3(BJ)_dispersion's_part_of_PBE0's_value_kJ_per_mol": 28.2}, "the_broken_bond_in_PBE0-D3(BJ)": {"ligand": "guan", "binds": "by 2 of its 2 possible donor atoms", "distances_Å": {"Ca–N": [2.325, 2.334]}, "sum_of_those_bonds'_orders": 0.38, "ligand's_intrinsic_charge_e": -0.88, "ligand's_Bader_charge_e": -0.8, "electronic_energy_to_part_the_unrelaxed_fragments_kJ_per_mol": 475, "their_relaxation_afterwards_kJ_per_mol": {"the rest": -2, "the ligand": -61}}, "ceilings_on_the_rate": {"method": "A rough ceiling, as no path was searched: the equilibrium constant, times the rate at which the two products would rejoin if every collision of hard spheres 5 Å across did so, and at most kT/h. A barrier to rejoining, a change of spin or the need to line up makes the real rate lower, perhaps by powers of ten. It's the forward rate alone, in the high-pressure limit, so a small molecule at a reactor's pressure can be far slower, and a surface far faster. The rates aren't checked against measurements, and an error of 10 kJ/mol changes one 8-fold at 300 °C. The methods share their entropies, whose error can be tenfold too, and isn't in the spread.", "200 °C": {"log10_of_the_rate_per_s": {"ωB97M-V": -26.3, "PBE0-D3(BJ)": -23.5, "r²SCAN-D4": -22.5, "ωB97M(2)": -24.6}, "spread_across_methods_in_powers_of_ten": 3.7, "in_ωB97M-V": {"set_by": "the products' parting", "ΔH_kJ_per_mol": 429, "log10_of_the_prefactor_of_exp(−ΔH/RT)_per_s": 21.1}}, "300 °C": {"log10_of_the_rate_per_s": {"ωB97M-V": -17.9, "PBE0-D3(BJ)": -15.6, "r²SCAN-D4": -14.8, "ωB97M(2)": -16.5}, "spread_across_methods_in_powers_of_ten": 3.1, "in_ωB97M-V": {"set_by": "the products' parting", "ΔH_kJ_per_mol": 428, "log10_of_the_prefactor_of_exp(−ΔH/RT)_per_s": 21.1}}, "400 °C": {"log10_of_the_rate_per_s": {"ωB97M-V": -12.0, "PBE0-D3(BJ)": -10.1, "r²SCAN-D4": -9.4, "ωB97M(2)": -10.9}, "spread_across_methods_in_powers_of_ten": 2.6, "in_ωB97M-V": {"set_by": "the products' parting", "ΔH_kJ_per_mol": 427, "log10_of_the_prefactor_of_exp(−ΔH/RT)_per_s": 21.1}}}, "species": [{"species": "Ca(guan)2", "name": "bis(N,N'-diisopropyl-2-dimethylamidoguanidinato)calcium", "formula": "C18H40CaN6", "spin": "singlet", "starts_relaxed": {"by the learned potential": 52, "by DFT, until clearly higher": 3}, "in_PBE0-D3(BJ)": {"bonds_to_the_centre": [{"ligand": "guan", "count": 2, "binds": "by 2 of its 2 possible donor atoms", "distances_Å": {"Ca–N": [2.325, 2.334]}, "sum_of_those_bonds'_orders": 0.38, "ligand's_intrinsic_charge_e": -0.88}], "angles_degrees": {"N–Ca–N": [58, 135, 139, 142, 143]}, "centre's_charge_e": {"intrinsic": 1.75, "Bader": 1.59}, "dipole_moment_D": 0.13, "highest_filled_level_eV": -5.4, "orbital_gap_eV": 5.09, "zero_point_energy_kJ_per_mol": 1517.7, "entropy_at_298_K_J_per_mol_K": 834, "strongest_harmonic_infrared_bands_[cm⁻¹,km/mol]": [[1435, 338], [1530, 1430], [1550, 445], [3032, 306], [3111, 305]], "atoms_Å": "Ca 0.000 0.000 0.000; C 0.955 2.559 -3.228; C 1.644 2.479 -1.869; C 1.005 3.460 -0.899; N 1.558 1.160 -1.278; C 1.943 0.055 -1.921; N 2.943 0.067 -2.885; C 2.804 -0.657 -4.118; C 4.073 0.945 -2.804; N 1.328 -1.078 -1.587; C 1.971 -2.365 -1.723; C 2.374 -2.883 -0.345; C 1.036 -3.356 -2.402; H 1.000 3.574 -3.631; H 1.420 1.887 -3.951; H -0.097 2.276 -3.134; H 2.683 2.805 -2.005; H 1.078 4.487 -1.264; H 1.490 3.406 0.078; H -0.057 3.230 -0.765; H 2.821 0.036 -4.970; H 1.853 -1.184 -4.129; H 3.610 -1.385 -4.267; H 4.982 0.392 -3.067; H 4.184 1.309 -1.784; H 4.001 1.807 -3.481; H 2.889 -2.291 -2.316; H 3.052 -2.183 0.147; H 1.490 -3.005 0.290; H 2.871 -3.854 -0.408; H 0.115 -3.457 -1.822; H 1.494 -4.344 -2.487; H 0.759 -3.017 -3.402; C 1.026 -1.247 3.525; C -0.471 -1.242 3.268; C -0.965 -2.647 2.939; N -0.745 -0.322 2.185; C -1.996 0.019 1.867; N -2.996 0.026 2.831; C -4.348 -0.344 2.532; C -2.780 0.605 4.128; N -2.227 0.337 0.594; C -3.284 1.239 0.189; C -3.164 1.446 -1.313; C -3.220 2.581 0.911; H 1.566 -1.587 2.635; H 1.378 -0.243 3.768; H 1.287 -1.916 4.348; H -0.956 -0.941 4.205; H -0.467 -3.024 2.042; H -0.761 -3.344 3.757; H -2.041 -2.645 2.753; H -4.377 -0.921 1.610; H -5.022 0.518 2.432; H -4.737 -0.976 3.339; H -3.497 1.418 4.301; H -2.902 -0.124 4.939; H -1.777 1.024 4.180; H -4.280 0.815 0.368; H -2.212 1.927 -1.559; H -3.206 0.489 -1.837; H -3.965 2.083 -1.693; H -2.252 3.059 0.732; H -4.003 3.256 0.556; H -3.338 2.461 1.988"}}, {"species": "Ca(guan)", "name": "(N,N'-diisopropyl-2-dimethylamidoguanidinato)calcium", "formula": "C9H20CaN3", "spin": "doublet", "⟨S²⟩_in_ωB97M-V": 0.751, "starts_relaxed": {"by the learned potential": 32, "by DFT, until clearly higher": 2}, "in_PBE0-D3(BJ)": {"bonds_to_the_centre": [{"ligand": "guan", "count": 1, "binds": "by 2 of its 2 possible donor atoms", "distances_Å": {"Ca–N": [2.28, 2.283]}, "sum_of_those_bonds'_orders": 0.42, "ligand's_intrinsic_charge_e": -0.94}], "angles_degrees": {"N–Ca–N": [59]}, "centre's_charge_e": {"intrinsic": 0.93, "Bader": 0.81}, "centre's_intrinsic_spin_population": 0.91, "dipole_moment_D": 3.59, "highest_filled_level_eV": -3.24, "orbital_gap_eV": 2.08, "zero_point_energy_kJ_per_mol": 759.4, "entropy_at_298_K_J_per_mol_K": 540, "strongest_harmonic_infrared_bands_[cm⁻¹,km/mol]": [[1440, 167], [1520, 404], [1556, 282], [3041, 119], [3114, 136]], "atoms_Å": "Ca 0.000 0.000 0.000; C -3.102 -0.394 -2.074; C -3.409 0.221 -0.713; C -4.115 -0.791 0.177; N -2.181 0.667 -0.089; C -1.851 1.955 -0.008; N -2.814 2.949 -0.014; C -4.016 2.832 0.766; C -2.588 4.229 -0.621; N -0.542 2.213 0.069; C -0.008 3.396 0.715; C -0.513 3.562 2.144; C 1.508 3.291 0.701; H -2.608 0.332 -2.723; H -4.014 -0.735 -2.572; H -2.440 -1.259 -1.964; H -4.086 1.064 -0.888; H -3.464 -1.649 0.360; H -4.367 -0.358 1.147; H -5.034 -1.155 -0.287; H -4.061 3.635 1.513; H -4.919 2.901 0.148; H -4.025 1.881 1.292; H -3.485 4.528 -1.173; H -2.367 5.020 0.109; H -1.765 4.162 -1.329; H -0.263 4.309 0.163; H -0.073 4.445 2.613; H -0.243 2.687 2.742; H -1.599 3.668 2.174; H 1.878 3.172 -0.319; H 1.840 2.427 1.287; H 1.970 4.181 1.134"}}, {"species": "guan", "name": "the neutral radical of the N,N'-diisopropyl-2-dimethylamidoguanidinato ligand", "formula": "C9H20N3", "smiles": "CC(C)[N]C(=NC(C)C)N(C)C", "spin": "doublet", "⟨S²⟩_in_ωB97M-V": 0.786}], "run_times": ["search over shapes, conformers and spins, with the learned potential OrbMol-v2, 3 runs (32 to 65 atoms): 112 to 534 s each on 4 vCPUs (AMD EPYC, Intel Xeon).", "PBE0-D3(BJ) relaxations and vibrations, in the DFT code (65 atoms): 1,215 s on 32 vCPUs (AMD EPYC).", "single points in four functionals, with PBE0's charges and bond orders, in the DFT code (65 atoms): 588 s on 32 vCPUs (AMD EPYC).", "PBE0-D3(BJ) relaxations and vibrations, in the DFT code, 2 runs (32 to 33 atoms): 231 to 855 s each on 16 vCPUs (AMD EPYC).", "single points in four functionals, with PBE0's charges and bond orders, in the DFT code, 2 runs (32 to 33 atoms): 90 to 604 s each on 16 vCPUs (AMD EPYC).", "PBE0-D3(BJ) single points of the two unrelaxed fragments, in the DFT code (33 atoms): 54 s on 16 vCPUs (AMD EPYC)."]}